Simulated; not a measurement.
{"formula": "Sr2Sc2O5", "space_group": "P4/mmm", "property": "effective masses", "method": {"name": "r²SCAN without spin–orbit coupling or phonons, as the bare bands' conductivity masses, averaged over each edge's carriers at 300 K", "program": "The DFT code and BoltzTraP2 26.3.1", "known_error": "In our tests against HSE06 with spin–orbit coupling, r²SCAN's mean masses were 8% off for the electrons of 12 semiconductors and 13% off for the holes of nine, which were mostly too light."}, "notes": ["A carrier's mass is the harmonic mean over directions.", "The distance to the next band is the least at one k-point, among the states within 0.1 eV of the edge.", "Values are capped at 50 mₑ. A heavier mass is only rough, and the interpolation's noise can make it far too light.", "The remaining notes are on the crystal's structure and ground state.", "The gap in r²SCAN is typically 20 to 30% too narrow, by our tests."], "structure": {"cell": {"a": 4.071, "c": 7.832}, "sites": [["Sr", "1a", 0, 0, 0], ["Sr", "1b", 0, 0, 0.5], ["Sc", "2h", 0.5, 0.5, 0.2496], ["O", "1c", 0.5, 0.5, 0], ["O", "4i", 0, 0.5, 0.2913]], "relaxed_in": "r²SCAN", "starting_structure": "a calculated one from the Alexandria database"}, "values": {"electron_mass_mₑ": 0.79, "electron_masses_by_direction_mₑ": {"in the ab plane": 0.89, "along c": 0.65}, "electron_density_of_states_mass_mₑ": 0.78, "effective_density_of_conduction_states_at_300_K_per_cm3": 1.7e+19, "conduction_bottom_at": "M", "distance_to_the_next_conduction_band_eV": 2.68, "hole_mass_mₑ": 1.3, "hole_masses_by_direction_mₑ": {"in the ab plane": 0.89, "along c": "over 50"}, "hole_density_of_states_mass_mₑ": 2.4, "effective_density_of_valence_states_at_300_K_per_cm3": 9.1e+19, "valence_top_at": "M", "distance_to_the_next_valence_band_eV": 0.13}, "ground_state": {"method": "r²SCAN", "program": "dft", "energy_above_hull_meV_per_atom": 89, "magnetic_order": "none"}, "notes_on_the_results": {"notes": ["Holes, whose edge lies at M: 0.89 mₑ in the ab plane and 170 along c, with a harmonic mean of 1.33. Their density-of-states mass, with all bands and valleys, is 2.37 mₑ. At the edge's own wavevector, the next band lies 0.20 eV lower. Among the states within 0.1 eV of the edge, that vertical distance falls to about 0.13 eV."]}, "run_times": {"this_property": ["r²SCAN single point with band energies, 3 runs (9 atoms, 64 k-points): from 8 s (bands at 50 k-points) to 12 s (bands at 112 k-points) on 4 vCPUs (AMD EPYC), summing to 30 s.", "r²SCAN single point with band energies, 2 runs (9 atoms, 64 k-points, bands at 320 k-points): 6 to 8 s each on 16 vCPUs (AMD EPYC).", "BoltzTraP2, band interpolation and Boltzmann transport (9 atoms, 3 bands, 217 irreducible k-points): 3 s on 4 vCPUs (Intel Xeon).", "Together these used 5.9 vCPU-minutes."]}}